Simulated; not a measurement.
{"formula": "MgSeO3", "space_group": "Pnma", "property": "point defect", "of": {"defect": "Mg vacancy"}, "method": {"name": "r²SCAN supercell at one k-point, searched from several starting structures in PBEsol, corrected for its size, and set against HSE06's band edges", "program": "VASP 6.6.1, with our DFT code for the band edges and the permittivity, and pydefect 0.10.1 for the correction", "known_error": "This sort of defect wasn't checked systematically, but donors' levels deeper than 0.1 eV were 0.4 eV from measured ones on average, and anion vacancies' 0.6 eV, and localised holes were up to 0.8 eV too deep; formation energies were 0.5 eV off for Schottky and Frenkel pairs, nearly all in halides, and a like calculation of neutral oxygen vacancies was 0.8 eV off."}, "notes": ["Charges from +4 to −2 were calculated, in a supercell of 80 atoms whose images lie 10.0 Å apart. There, at one mean-value k-point, away from Γ, VASP relaxed 53 defect structures with PBEsol, and then, with r²SCAN, the best at each charge that the defect held. A relaxation stops, often at its first step in the second functional, once it is predicted to gain under 4 meV more in the first or 8 meV in the second, and that gain is counted. One that runs out of steps may have up to 50 meV left. The size correction (after Kumagai and Oba) uses a static permittivity of 7.2 to 10.6 by axis.", "At a charge of 0 or above, the vacancy's holes can bond the anions around it in many ways. So further starting structures brought those anions together, or moved one towards the empty site. The most promising new structures, if any, were also relaxed in r²SCAN, and count where it finds them clearly lower. A still lower one isn't ruled out.", "Each charge's spin was chosen at a k-point that splits degenerate levels, and in PBEsol unless another came close there, so a higher one may be the true one. Only the nearest neighbours are listed, so longer bonds may be left out. HSE06 often makes so wide a gap too narrow, by a few tenths of an eV or, in the widest, by over 2 eV, so levels may lie further from one edge or both than is given, and one just inside the true gap may be missed. The edges' error also passes into the formation energies of charged states, and of those with a shallow or localised carrier.", "The remaining notes are on the crystal's structure and ground state.", "A real form can lie above another if it is made at high pressure or temperature. DFT can also misrank two forms, as r²SCAN puts rutile above anatase, and hcp Co above bcc.", "The gap in r²SCAN is typically 20 to 30% too narrow, by our tests."], "caution": "Some of these results are doubtful; see the notes after them.", "values": {"host_band_gap_eV": 5.61, "stable_charges": null, "transition_levels": [{"charges": "0/-1", "above_valence_band_eV": null, "below_conduction_band_eV": null}, {"charges": "-1/-2", "above_valence_band_eV": 1.76, "below_conduction_band_eV": 3.85, "kind": "hole localised at the defect"}], "formation_energy_with_fermi_level_at_valence_band_top_eV": {"+2": 2.83, "0": null, "-1": 3.98, "-2": 5.75}, "formation_energy_with_fermi_level_in_mid_gap_eV": 0.13, "growth_for_these_energies": {"favours_the_defect": "most", "chemical_potentials_from_elements_at_0_K_eV": {"Mg": -5.12}, "in_equilibrium_with": ["O₂ gas at 1000 K and 1 bar", "solid MgSe₂O₅ from the Materials Project"]}, "opposite_growth": {"chemical_potentials_from_elements_at_0_K_eV": {"Mg": -4.54}, "in_equilibrium_with": ["elemental Se", "solid MgO from the Materials Project"], "adds_to_formation_energy_eV": 0.58}, "unpaired_electrons": {"-1": 1, "-2": 0}}, "structure": {"cell": {"a": 5.933, "b": 7.663, "c": 5.004}, "sites": [["Mg", "4a", 0, 0, 0], ["Se", "4c", 0.0224, 0.25, 0.4819], ["O", "4c", 0.0691, 0.25, 0.8208], ["O", "8d", 0.1825, 0.0787, 0.3619]], "relaxed_in": "r²SCAN", "starting_structure": "a calculated one from the Materials Project"}, "ground_state": {"method": "r²SCAN", "program": "our DFT code", "energy_above_hull_meV_per_atom": 37, "magnetic_order": "none"}, "notes_on_the_results": {"notes": ["Aligned by the mean electrostatic potential, HSE06's valence-band top lies 0.59 eV below r²SCAN's, and its conduction-band bottom 0.39 eV above r²SCAN's, whose gap is 4.63 eV with the supercell's settings. Unless it is said below, a deep level stays put while those edges move, so its depth changes by that edge's shift.", "At the level (−1/−2) the hole is localised on and around one Se (one with 3 O neighbours). Its energy is taken from the orbital that it empties, in the distorted cell with that orbital filled, since r²SCAN would spread it out, and moves with the valence-band top from r²SCAN to HSE06. In our tests holes that spread this far over their neighbours came out 0.2 to 0.3 eV too deep in a cell of the usual size.", "At a charge of −2, its 6 nearest O (at first 2.09 to 2.19 Å away) move about 0.2 Å outwards. At a charge of +2, with two unpaired electrons and 91% of the atoms' spin on two O, one O atom nearby moves 2.1 Å, into the empty site, and then has 1 O at 1.23 Å. At a charge of −1 the defect has the localised hole. 30% of its orbital is on one Se, with 56% in all on three O nearby. The Se's 3 bonds to O, of 1.68 to 1.76 Å, shorten by between 0.03 and 0.07 Å.", "The following capture's numbers are only for information, and aren't settled, since the carrier is loosely trapped, and in GaN such a one's emission came out 0.8 eV too low. At a charge of −1 the defect can capture an electron from the conduction-band bottom, which frees 3.85 eV. The atoms then move, by 2.0 amu^½ Å in mass-weighted distance, and give 0.94 eV to phonons, so the emission peaks at 2.91 eV. Of that relaxation, 0.30 eV is the correction for the cell's size, mostly for the ions' polarisation beyond it. The motion and its forces are only those within the cell. By the forces that set off that motion, the phonons' mean energy is 75 meV, and so the Huang–Rhys factor is 13. That makes the band 0.62 eV wide at half its height in the cold, and 0.66 eV at 300 K. The two states' parabolas cross 2.2 eV up, which is the classical barrier to capture without light. Any error in HSE06's gap passes into these energies.", "These further numbers aren't settled. States at a charge of +1 and 0 aren't counted, since this method can't put a further, loosely held hole on the same footing as the trapped first one. If they are counted, then by r²SCAN's own states, at +4, +3, +2, +1, 0, −1 and −2, without the trapped one, (+2/0) lies 0.36 eV above the valence-band top, (0/−1) lies 0.91 eV above the valence-band top and the metastable (+2/+1) lies 1.11 eV above the valence-band top.", "By this method a hole also traps itself in the perfect crystal, by 0.47 eV, so no more than the rest of its depth binds it to the defect. Whether a charge more positive than 0 is stable isn't known, since that turns on an energy that this method can't give.", "These numbers aren't settled, and are only for information. The charges that came out stable are +2, −1 and −2. With the Fermi level at the valence-band top, the formation energy came out at 3.56 eV at a charge of +3 and 3.73 eV or less at 0. A bound isn't a run's energy, but that of the next charge with a weakly bound carrier added. Counted from the valence-band top, the runs put the level (+2/−1) at 0.38 eV.", "O₂ is taken as no richer than at 1000 K and 1 bar, and all else is at 0 K. With the Fermi level less than 2.74 eV below the conduction-band bottom its energy is below zero, so it would form until it had pushed the Fermi level back.", "The remaining notes are on the crystal's structure and ground state.", "The crystal lies 37 meV per atom above another structure of this formula, one built by analogy with a form of NiSeO₃, in space group C2/c."]}, "run_times": {"this_property": ["Our DFT code, r²SCAN single point (20 atoms, 54 k-points): 10 s on 4 vCPUs (AMD EPYC).", "Our DFT code, HSE06 single point with band energies (20 atoms, 24 k-points, bands at 2 k-points): 53 s on 16 vCPUs (AMD EPYC).", "Our DFT code, r²SCAN single point with band energies (20 atoms, 96 k-points, bands at 4 k-points): 14 s on 4 vCPUs (AMD EPYC).", "Our DFT code, r²SCAN DFPT Γ-point phonons, permittivity and Born charges with their ground state (20 atoms, 54 k-points, further k-points of its own for the field's response): 34 s on 16 vCPUs (AMD EPYC).", "pydefect, finite-size charge corrections, 61 runs: 2 to 4 s each on 4 vCPUs (AMD EPYC), summing to 2.1 min.", "Its runs, timed or not, include those on the perfect crystal, and any on an element, but not those behind its hull of competing phases."]}}